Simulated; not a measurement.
{"formula": "Sn2Se3", "space_group": "Cc", "property": "band gap", "method": {"name": "HSE06, without phonons or spin–orbit coupling, but for the values that name the coupling", "program": "dft", "known_error": "In our tests on 150 semiconductors to which it gave 1 to 4 eV, HSE06 missed the measured gap by 0.3 eV on average, and was up to about 1 eV too narrow in ionic ones."}, "notes": ["HSE06's band edges were sought on its k-mesh, at points where the ground state's bands lie at or near their edges, and where its own levels pointed to a narrower gap. So a place that symmetry doesn't fix is usually taken from those bands, and is only rough.", "The change that spin–orbit coupling makes to the gap is from HSE06 made self-consistent with it.", "Coordinates of k are in the reciprocal axes of the conventional cell."], "caution": "The crystal's structure or ground state is in some doubt; see the notes after the results.", "values": {"band_gap_eV": 1.26, "gap_type": "indirect", "valence_top_at": "near k = (0.16, 0.96, −0.35)", "conduction_bottom_at": "zone-boundary point k = (0, 1, 0)", "least_direct_gap_eV": 1.55, "least_direct_gap_at": "zone-boundary point k = (0, 1, 0)", "band_gap_with_spin_orbit_eV": 1.23, "least_direct_gap_with_spin_orbit_eV": 1.53}, "structure": {"cell": {"a": 7.403, "b": 11.438, "c": 7.873, "beta": 109.79}, "sites": [["Sn", "4a", 0, 0.0203, 0], ["Sn", "4a", 0.0562, 0.3924, 0.0997], ["Se", "4a", 0.2369, -0.026, 0.3203], ["Se", "4a", 0.2689, 0.3539, 0.8898], ["Se", "4a", 0.3139, 0.2902, 0.4459]], "relaxed_in": "r²SCAN+rVV10", "starting_structure": "a calculated one from the Alexandria database"}, "ground_state": {"method": "r²SCAN+rVV10", "program": "dft", "energy_above_hull_meV_per_atom": 125, "band_gap_eV": 0.91, "band_gap_with_spin_orbit_eV": 0.89, "magnetic_order": "none"}, "notes_on_the_results": {"notes": ["At their nearest, the two edges' k-points lie 0.28 Å⁻¹ apart.", "The remaining notes are on the crystal's structure and ground state.", "The crystal's relaxation moved far from the starting structure.", "The crystal's strongest bonds, judged by their lengths, formed chains before its relaxation, and now form a three-dimensional network.", "Another structure of this formula, one built by analogy with a form of Sn₂S₃, in space group Pnma, lies 119 meV per atom below the crystal."]}, "run_times": {"this_property": ["HSE06 single point with band energies, 2 runs (10 atoms): 23 s (18 k-points, bands at 3 k-points) and 39 s (48 k-points, bands at 7 k-points) on 16 vCPUs (AMD EPYC).", "HSE06+SOC single point with band energies (10 atoms, 18 k-points, bands at 3 k-points): 92 s on 32 vCPUs (AMD EPYC).", "Together these used 66 vCPU-minutes."]}}